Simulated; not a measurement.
{"formula": "Sr2InTaO6", "space_group": "P2_1/c", "property": "point defect", "of": {"defect": "F on O's site", "site": ["O", "4e", 0.1913, 0.0158, 0.2606]}, "method": {"name": "r²SCAN supercell at one k-point, searched from several starting structures in PBEsol, corrected for its size, and set against HSE06's band edges", "program": "VASP 6.6.1, with our DFT code for the band edges and the permittivity, and pydefect 0.10.1 for the correction"}, "notes": ["The remaining notes are on the crystal's structure and ground state.", "In a wide-gap oxide of Ti, V, Nb, Ta, Mo or W, the gap in r²SCAN is typically 0 to 15% below the measured edge of absorption, by our tests."], "caution": "Some of these results are doubtful; see the notes after them.", "structure": {"cell": {"a": 5.735, "b": 5.766, "c": 9.933, "beta": 125.19}, "sites": [["Sr", "4e", 0.2555, 0.0292, 0.7496], ["In", "2a", 0, 0, 0], ["Ta", "2d", 0.5, 0, 0.5], ["O", "4e", 0.1913, 0.0158, 0.2606], ["O", "4e", 0.2623, 0.7064, 0.0352], ["O", "4e", 0.3327, 0.2264, 0.0375]], "relaxed_in": "r²SCAN", "starting_structure": "a measured one from the Crystallography Open Database"}, "values": {"host_band_gap_eV": 5.84, "stable_charges": [1, 0, -1], "further_charges_may_be_stable": true, "transition_levels": [{"charges": "+1/0", "above_valence_band_eV": 4.89, "below_conduction_band_eV": 0.95, "kind": "electron localised at the defect"}, {"charges": "0/-1", "above_valence_band_eV": 5.06, "below_conduction_band_eV": 0.78}], "formation_energy_with_fermi_level_at_valence_band_top_eV": {"+1": -2.58, "0": 2.31, "-1": 7.38}, "formation_energy_with_fermi_level_in_mid_gap_eV": 0.34, "growth_for_these_energies": {"favours_the_defect": "most", "chemical_potentials_from_elements_at_0_K_eV": {"F": -4.5, "O": -3.09}, "in_equilibrium_with": ["elemental In", "solid SrF₂ from the Materials Project", "solid InO from Alexandria", "solid Sr₂Ta₂O₇ from the Materials Project"]}, "unpaired_electrons": {"+1": 0, "0": 1, "-1": 0}}, "ground_state": {"method": "r²SCAN", "program": "our DFT code", "energy_above_hull_meV_per_atom": 0, "magnetic_order": "none"}, "notes_on_the_results": {"notes": ["Charges from +1 to −3 were calculated, in a supercell of 80 atoms whose images lie 11.5 Å apart. There, at one mean-value k-point, away from Γ, VASP relaxed 22 defect structures with PBEsol, and then, with r²SCAN, the best at each charge that the defect held. A relaxation stops, often at its first step in the second functional, once it is predicted to gain under 4 meV more in the first or 8 meV in the second, and that gain is counted. One that runs out of steps may have up to 50 meV left. The size correction (after Kumagai and Oba) uses a static permittivity of 20 to 23 by axis. Of three sites it is on the one that is lowest at a charge of +1, by 0.00 and 0.03 eV in PBEsol. Its other charges were started only there, and on another site its levels may differ.", "Aligned by the mean electrostatic potential, HSE06's valence-band top lies 0.76 eV below r²SCAN's, and its conduction-band bottom 0.31 eV above r²SCAN's, whose gap is 4.78 eV with the supercell's settings. These values leave out spin–orbit coupling, which narrows the ground state's gap by 0.03 eV. Unless it is said below, a deep level stays put while those edges move, so its depth changes by that edge's shift.", "At the level (+1/0) the electron is localised on a single Ta (one with 1 F and 5 O neighbours). Its energy is taken from the orbital that it fills, in the distorted cell with that orbital empty, since r²SCAN would spread it out, and moves with the conduction-band bottom from r²SCAN to HSE06.", "At a charge of +1, it has 1 Ta at 2.21 Å, 1 In at 2.23 Å and 2 Sr at 2.53 to 2.71 Å, where O had 1 Ta at 1.99 Å, 1 In at 2.15 Å and 2 Sr at 2.52 to 2.66 Å. At a charge of −1, it has 1 Ta at 2.07 Å, 2 Sr at 2.35 to 2.46 Å and 1 O at 2.40 Å, where O had 1 Ta at 1.99 Å, 1 In at 2.15 Å and 2 Sr at 2.52 to 2.66 Å (of which 1 In is now 2.63 Å away), and lies 1.0 Å off the site. At a charge of −3, it has 1 Ta at 2.21 Å, 2 Sr at 2.34 to 2.41 Å, 4 O at 2.36 to 2.59 Å and 1 In at 2.44 Å, where O had 1 Ta at 1.99 Å, 1 In at 2.15 Å and 2 Sr at 2.52 to 2.66 Å, and lies 1.1 Å off the site, and one O atom has moved 1.8 Å towards the defect's site. At a charge of 0 the defect has the localised electron. 76% of its orbital is on one Ta. The Ta's 5 bonds to O, of 1.88 to 1.98 Å, lengthen by between 0.01 and 0.11 Å, and its bond to F, of 2.21 Å, hardly changes.", "The following capture's numbers are only for information, and aren't settled, since the energy of one of its two charges isn't. At a charge of −3 the defect can capture a hole from the valence-band top, which frees 4.74 eV. The atoms then move, by 4.3 amu^½ Å in mass-weighted distance, and give 0.95 eV to phonons, so the emission peaks at 3.79 eV. Of that relaxation, 0.22 eV is the correction for the cell's size, mostly for the ions' polarisation beyond it. The motion and its forces are only those within the cell. By the forces that set off that motion, the phonons' mean energy is 46 meV, and so the Huang–Rhys factor is 20. That makes the band 0.49 eV wide at half its height in the cold, and 0.58 eV at 300 K. The two states' parabolas cross 3.8 eV up, which is the classical barrier to capture without light. Any error in HSE06's gap passes into these energies. This capture is at the level (−2/−3), 4.74 eV above the valence-band top and 1.11 eV below the conduction-band bottom. That isn't among the levels above, since the state at a charge of −2 misses being stable by 0.47 eV where it comes nearest. In that state, with one unpaired electron and 39% of the atoms' spin on one In, it has 1 Ta at 2.23 Å, 4 O at 2.34 to 2.67 Å, 2 Sr at 2.35 to 2.40 Å and 1 In at 2.42 Å, where O had 1 Ta at 1.99 Å, 1 In at 2.15 Å and 2 Sr at 2.52 to 2.66 Å, and lies 1.0 Å off the site, and 2 O atoms have moved 1.7 to 1.8 Å off their sites.", "At a charge of −3, but for the move of the conduction-band bottom to HSE06's, electrons are bound hardly more deeply than in the perfect crystal, if at all, and may lie on the host. So that charge isn't counted. By this method an electron also traps itself in the perfect crystal, by 0.45 eV, so no more than the rest of its depth binds it to the defect. Whether a charge more negative than −1 is stable isn't known, since that turns on an energy that this method can't give.", "These numbers aren't settled, and are only for information. With the Fermi level at the valence-band top, the formation energy came out at 13.05 eV at a charge of −2 and 17.79 eV at −3. Counted from the valence-band top, the runs put the level (−1/−3) at 5.21 eV.", "F₂ and O₂ are taken as no richer than at 1000 K and 1 bar, and all else is at 0 K. With the Fermi level less than 2.58 eV above the valence-band top its energy is below zero, so it would form until it had pushed the Fermi level back.", "The charge 0 is stable by only 0.08 eV, which is within this method's error, so it may not be stable at all. Only the nearest neighbours are listed, so longer bonds may be left out. In such a compound of Ta, HSE06's gap may be too wide as well as too narrow, and the levels' depths err with it. The edges' error also passes into the formation energies of charged states, and of those with a shallow or localised carrier."], "on_the_method": {"known_error": "Twenty donors' levels were 0.15 eV from measured ones on average, but the seven deeper than 0.1 eV were 0.4 off and the worst 1.4; formation energies were 0.5 eV off for Schottky and Frenkel pairs, nearly all in halides, and a like calculation of neutral oxygen vacancies was 0.8 eV off."}}, "run_times": {"this_property": ["Our DFT code, r²SCAN single point (20 atoms, 36 k-points): 16 s on 4 vCPUs (Intel Xeon).", "Our DFT code, HSE06 single point with band energies (20 atoms, 24 k-points, bands at 6 k-points): 62 s on 16 vCPUs (AMD EPYC).", "Our DFT code, r²SCAN single point with band energies (20 atoms, 64 k-points, bands at 4 k-points): 21 s on 4 vCPUs (Intel Xeon).", "Our DFT code, r²SCAN DFPT Γ-point phonons, permittivity and Born charges with their ground state (20 atoms, 36 k-points, further k-points of its own for the field's response): 56 s on 16 vCPUs (AMD EPYC).", "pydefect, finite-size charge corrections, 31 runs: 1 to 3 s each on 4 vCPUs, summing to 64 s.", "Its runs, timed or not, include those on the perfect crystal, and any on an element, but not those behind its hull of competing phases."]}}